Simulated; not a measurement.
{"formula": "NbPd3", "space_group": "P6_3/mmc", "property": "electric field gradients and quadrupole couplings", "method": {"name": "r²SCAN", "program": "our DFT code", "known_error": "In our tests on 74 crystals, 83 quadrupole couplings of various elements lay typically 10% from the measured ones, and within 25% four times in five, though small ones can be far off."}, "notes": ["The gradients are for atoms at rest. Vzz is the tensor's principal value of largest size. A coupling is the size of eQVzz/h, for the isotope's tabulated quadrupole moment Q (Stone, IAEA, INDC(NDS)-0833, 2021).", "The gradient at Pd is what is left of large parts that cancel. In our repeats of gradients over 0.3 × 10²¹ V/m² that passed our other checks, our DFT code's and VASP's sizes differed by over a quarter at 3 of 36 sites of Pd and 12 of 55 of Pt."], "caution": "Some of these results are doubtful; see the notes after them.", "values": {"sites": {"Nb": {"Vzz_1e21_V_per_m2": -7.72, "asymmetry": 0.0, "Vzz_axis": "along c", "isotope": "93Nb", "quadrupole_coupling_size_MHz": 59.7, "highest_NQR_line_MHz": 9.95}, "Pd": {"Vzz_1e21_V_per_m2": 7.3, "asymmetry": 0.0, "isotope": "105Pd", "quadrupole_coupling_size_MHz": 117, "highest_NQR_line_MHz": 35.0}}}, "structure": {"cell": {"a": 5.511, "c": 4.653}, "sites": [["Nb", "2c", "1/3", "2/3", 0.25], ["Pd", "6h", 0.832, 0.664, 0.25]], "relaxed_in": "r²SCAN", "starting_structure": "a calculated one from the Alexandria database"}, "ground_state": {"method": "r²SCAN", "program": "our DFT code", "energy_above_hull_meV_per_atom": 30, "magnetic_order": "none"}, "notes_on_the_results": {"notes": ["By Löwdin's projections, Nb's d orbitals hold 4.08 electrons, and dxy + dx²−y² − (dxz + dyz)/2 − dz² is −0.15, with z along the axis of Vzz. These counts move charge from anions to cations, so they compare only between sites with like neighbours, and to about 0.03 electron. A positive imbalance makes Vzz more positive, but uneven p orbitals, which aren't counted, often outweigh it.", "At Pd, a coarser mesh of k-points may change the gradient by up to a quarter, or by 0.04 × 10²¹ V/m² where it is small.", "The remaining notes are on the crystal's structure and ground state.", "The crystal lies 30 meV per atom above another structure of this formula, one from the Materials Project in space group Pmmn."]}, "run_times": {"this_property": ["Our DFT code, r²SCAN single point with electric field gradients (8 atoms, 4,050 k-points): 10 s on 16 vCPUs (Intel Xeon).", "Our DFT code, r²SCAN single point with electric field gradients (8 atoms, 2,016 k-points): 20 s on 4 vCPUs (Intel Xeon).", "Our DFT code, r²SCAN single point (8 atoms, 891 k-points): 15 s on 4 vCPUs (Intel Xeon).", "Together these used 5.0 vCPU-minutes."]}}